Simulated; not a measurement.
{"formula": "BaGa4AmO8", "space_group": "Imm2", "property": "band gap", "method": {"name": "HSE06, without phonons or spin–orbit coupling", "program": "our DFT code", "known_error": "We have no test on such magnets, and in our tests on four magnetic dioxides of actinides HSE06 missed the measured gap by 0.3 eV on average."}, "notes": ["Whether the gap is direct is judged in the zone of the magnetic cell, which is twice as large as the crystal's primitive cell and folds its bands.", "With americium this gap may depend on the code: in our one test, of its diiodide, VASP's was 0.4 eV narrower than our DFT code's.", "HSE06 with spin–orbit coupling isn't set up here for magnets.", "Spin–orbit coupling, which is left out, splits a partly filled f shell, and may change this gap markedly.", "The remaining notes are on the crystal's structure and ground state.", "Nearly all the compounds of Am from which the hull is built are copies of like elements' compounds, so a missing competing phase is likelier than usual.", "A partly filled 5f shell has several states in r²SCAN, and a calculation can end in one that is up to 0.1 eV per atom above the lowest, with another gap and another ranking of the magnetic orders. In our tests against measurement, r²SCAN bound trivalent americium too weakly, by about 0.8 eV for each Am atom, and tetravalent by 0.4. So it can make americium divalent where it really isn't.", "The ground state's moments on americium are the spins alone, without the orbital moments that spin–orbit coupling brings. In trivalent americium, the usual kind, the orbital moment cancels the spin, so americium may really have no moment.", "r²SCAN can give a metal moments that are too large, or that the real one lacks, and can choose the wrong order."], "caution": "The crystal's structure or ground state is in some doubt; see the notes after the results.", "structure": {"cell": {"a": 8.43, "b": 9.284, "c": 5.246}, "sites": [["Ba", "2a", 0, 0, 0], ["Ga", "8e", 0.2073, 0.3331, 0.0406], ["Am", "2b", 0, 0.5, 0.5643], ["O", "4c", 0.2001, 0, 0.4205], ["O", "4d", 0, 0.3233, 0.9264], ["O", "8e", 0.2125, 0.3326, 0.3931]], "relaxed_in": "r²SCAN", "starting_structure": "a guess, made by putting other elements into another crystal's structure, with its cell estimated from like compounds, by learned potentials and a fit to DFT's volumes"}, "values": {"band_gap_eV": 0.41, "gap_type": "direct", "least_direct_gap_eV": 0.41, "band_gap_with_spin_orbit_eV": null}, "ground_state": {"method": "r²SCAN", "program": "our DFT code", "energy_above_hull_meV_per_atom": 50, "band_gap_eV": 0.0, "band_gap_with_spin_orbit_eV": 0.0, "magnetic_order": "antiferromagnetic", "kind_of_order_is_decided_in_this_method": false}, "notes_on_the_results": {"notes": ["The remaining notes are on the crystal's structure and ground state.", "The magnetic order is undecided, since the lowest states are too close to rank with confidence.", "r²SCAN puts the filled 5f levels of americium too high and the empty ones too low, which can close a gap. Such salts are usually insulators, so the real crystal may well have a gap.", "Spin–orbit coupling takes the ground state's density of states at the Fermi level from 0.24 to 0.17 per eV per atom."]}, "run_times": {"this_property": ["Our DFT code, HSE06 single point with band energies, 3 runs (28 atoms, 45 k-points, spin-polarised): from 6.8 min (bands at 5 k-points) to 8.1 min (bands at 8 k-points) on 32 vCPUs (AMD EPYC), summing to 22 min.", "Our DFT code, PBEsol+U single point, 2 runs (28 atoms, 9 k-points, spin-polarised): 17 to 18 s each on 4 vCPUs (AMD EPYC).", "Our DFT code, PBEsol+U search for the lowest filling of the orbitals (28 atoms, 9 k-points, spin-polarised, light settings): 9 s on 4 vCPUs (AMD EPYC).", "Together these used 12 vCPU-hours."]}}